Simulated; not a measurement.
{"formula": "Nb2Ir2GaSb", "space_group": "I-42d", "property": "point defect", "of": {"defect": "Sn on Sb's site"}, "method": {"name": "r²SCAN supercell at one k-point, searched from several starting structures in PBEsol, corrected for its size, and set against HSE06's band edges", "program": "VASP 6.6.1, with our DFT code for the band edges and the permittivity, and pydefect 0.10.1 for the correction", "known_error": "Twenty-four acceptors' levels were 0.26 eV from measured ones on average, and mostly too deep; formation energies were 0.5 eV off for Schottky and Frenkel pairs, nearly all in halides, and a like calculation of neutral oxygen vacancies was 0.8 eV off."}, "notes": ["Charges from +1 to −1 were calculated, in a supercell of 60 atoms whose images lie 11.4 Å apart. There, at one mean-value k-point, away from Γ, VASP relaxed eight defect structures with PBEsol, and then, with r²SCAN, the best at each charge that the defect held. A relaxation stops, often at its first step in the second functional, once it is predicted to gain under 4 meV more in the first or 8 meV in the second, and that gain is counted. One that runs out of steps may have up to 50 meV left. The size correction (after Kumagai and Oba) uses a static permittivity of 28, from our DFT code's perturbation theory with r²SCAN. That functional gives this crystal a direct gap of only 0.55 eV, so the permittivity is a rough one, from a coarse k-mesh that avoids the points of high symmetry.", "This method can miss carriers that trap themselves on low-spin Co in its oxides, so it may miss one on Ir here, and a shallow level may in truth be deep.", "Only the nearest neighbours are listed, so longer bonds may be left out.", "The remaining notes are on the crystal's structure and ground state.", "In an intermetallic compound, boride, carbide or silicide of a transition metal, the gap in r²SCAN can be too wide as well as too narrow."], "values": {"host_band_gap_eV": 0.97, "stable_charges": [0, -1], "transition_levels": [{"charges": "0/-1", "above_valence_band_eV": 0.01, "below_conduction_band_eV": 0.97, "kind": "shallow acceptor"}], "formation_energy_with_fermi_level_at_valence_band_top_eV": {"0": 0.67, "-1": 0.68}, "formation_energy_with_fermi_level_in_mid_gap_eV": 0.19, "growth_for_these_energies": {"favours_the_defect": "most", "chemical_potentials_from_elements_at_0_K_eV": {"Sn": -0.29, "Sb": -0.53}, "in_equilibrium_with": ["solid NbIrGa from OQMD", "solid NbIrSn (structure by analogy)"]}}, "structure": {"cell": {"a": 6.107, "c": 12.198}, "sites": [["Nb", "8c", 0, 0, 0.2445], ["Ir", "8d", 0.2458, 0.25, 0.125], ["Ga", "4a", 0, 0, 0], ["Sb", "4b", 0, 0, 0.5]], "relaxed_in": "r²SCAN", "starting_structure": "a calculated one from the Open Quantum Materials Database"}, "ground_state": {"method": "r²SCAN", "program": "our DFT code", "energy_above_hull_meV_per_atom": 0, "magnetic_order": "none"}, "notes_on_the_results": {"notes": ["Aligned by the mean electrostatic potential, HSE06's valence-band top lies 0.26 eV below r²SCAN's, and its conduction-band bottom 0.17 eV above r²SCAN's, whose gap is 0.54 eV with the supercell's settings. These values leave out spin–orbit coupling, which narrows the ground state's gap by 0.02 eV. Unless it is said below, a deep level stays put while those edges move, so its depth changes by that edge's shift.", "The level (0/−1) is shallow: no deeper state of its hole was found by a search that began in PBEsol, and a hydrogen-like model with a calculated band mass of 0.47 free-electron masses binds it by under 0.01 eV.", "At a charge of −1, it has 4 Ir at 2.68 Å and 6 Nb at 3.04 to 3.10 Å, where Sb had 4 Ir at 2.66 Å and 6 Nb at 3.05 to 3.12 Å.", "With the Fermi level less than 0.30 eV below the conduction-band bottom its energy is below zero, so it would form until it had pushed the Fermi level back."]}, "run_times": {"this_property": ["Our DFT code, r²SCAN single point (12 atoms, 36 k-points): 15 s on 4 vCPUs (Intel Xeon).", "Our DFT code, HSE06 single point with band energies (12 atoms, 75 k-points, bands at 4 k-points): 89 s on 16 vCPUs (AMD EPYC).", "Our DFT code, r²SCAN single point with band energies (12 atoms, 75 k-points, bands at 4 k-points): 15 s on 4 vCPUs (Intel Xeon).", "Our DFT code, r²SCAN DFPT permittivity and Born charges with their ground state (12 atoms, 32 k-points): 17 min on 4 vCPUs (Intel Xeon).", "Our DFT code, r²SCAN DFPT Γ-point phonons with their ground state (12 atoms, 32 k-points): 15 min on 16 vCPUs (Intel Xeon).", "pydefect, finite-size charge corrections, 7 runs: 2 s each on 4 vCPUs (AMD EPYC), summing to 14 s.", "Its runs, timed or not, include those on the perfect crystal, and any on an element, but not those behind its hull of competing phases."]}}